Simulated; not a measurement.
{"formula": "CoFeS4", "space_group": "P2_1/c", "property": "relaxed structure and formation energy", "method": {"name": "r²SCAN", "program": "dft", "known_error": "On magnetic metals in our tests, it missed measured formation enthalpies by 0.08 eV per atom and volumes by 2% on average. Its competing phases and elements may have used any of our builds. Put on one zero, their energies agreed within 0.13 meV per atom in nine of ten, but about one magnetic run in fifty ended in another state."}, "notes": ["A learned potential took the relaxation's first steps, and DFT finished it. No distortion of lower symmetry was looked for, except any that an order of spins or orbitals brings, so the crystal may be unstable against one.", "The hull is built from a list of measured and predicted phases of these elements, in the same method. Most of those were relaxed by a learned potential and then loosely by DFT, which in a few left the potential's cell as it was.", "In our tests the cohesive energies of 22 transition metals missed by 0.4 eV per atom on average, and a compound carries its elements' errors in proportion.", "A label such as S1 counts that element's sites, in the structure's order.", "Our list of phases has no other structure of this formula, so none was compared.", "The relaxed crystal is itself among the listed phases, one from the Materials Project.", "Without a U, r²SCAN can turn an insulating sulfide or selenide with moments into a metal, as r²SCAN did GaV₄S₈ in our tests, though most such metals had no gap in HSE06 either.", "r²SCAN can give a metal moments that are too large, or that the real one lacks, and can choose the wrong order."], "caution": "Some of these results are doubtful; see the notes after them.", "values": {"formation_energy_eV_per_atom": -0.469, "energy_above_hull_meV_per_atom": 20, "cohesive_energy_eV_per_atom": 4.0, "band_gap_eV": 0.0, "states_at_fermi_level_per_eV_per_atom": 0.25, "unenhanced_sommerfeld_coefficient_mJ_per_K2_per_mol_of_atoms": 0.6, "density_g_per_cm3": 4.94, "volume_Å3_per_atom": 13.62, "magnetic_order": "ferromagnetic", "kind_of_order_is_decided_in_this_method": true, "net_moment_μB_per_formula_unit": 1.0, "dimensions_of_bonding": 3, "is_polar": false, "nearest_neighbours_Å": {"S–S": 2.1, "Fe–S": 2.26, "Co–S": 2.31}, "neighbours": {"Co": "6 S (4 at 2.31 and 2 at 2.32 Å) [CoS₆ octahedron, angles 86 to 94°]", "Fe": "6 S (2 at 2.26 and 4 at 2.28 Å) [FeS₆ octahedron, angles 86 to 94°]", "S1": "1 S at 2.10 Å, 1 Fe at 2.26 Å and 2 Co at 2.31 and 2.32 Å", "S2": "1 S at 2.15 Å, 2 Fe at 2.28 Å and 1 Co at 2.31 Å"}, "shortest_distances_of_other_pairs_Å": {"Co–Fe": 3.85, "Co–Co": 3.87, "Fe–Fe": 3.87}, "lowest_mixture_of_other_formulas": [{"formula": "CoS2", "space_group": "Pa-3", "share_of_atoms": 0.5, "formation_energy_eV_per_atom": -0.46, "structure_is_from": "the Materials Project"}, {"formula": "FeS2", "space_group": "Pnnm", "share_of_atoms": 0.5, "formation_energy_eV_per_atom": -0.518, "structure_is_from": "the Materials Project"}], "energy_above_that_mixture_meV_per_atom": 20}, "structure": {"cell": {"a": 5.448, "b": 5.474, "c": 5.482, "beta": 90.3}, "sites": [["Co", "2a", 0, 0, 0], ["Fe", "2d", 0.5, 0, 0.5], ["S", "4e", 0.116, 0.1094, 0.6075], ["S", "4e", 0.3912, 0.6156, 0.6153]], "relaxed_in": "r²SCAN", "before_relaxation": {"source": "a calculated one from the Materials Project", "space_group": "P2_1/c", "cell": {"a": 5.442, "b": 5.463, "c": 5.462, "beta": 90.2}, "sites": [["Co", "2a", 0, 0, 0], ["Fe", "2d", 0.5, 0, 0.5], ["S", "4e", 0.1186, 0.113, 0.6117], ["S", "4e", 0.3874, 0.6183, 0.6187]]}}, "notes_on_the_results": {"notes": ["The states at the Fermi level are averaged over about 0.1 eV. Its bands overlap so little that this average may be what gives it most of them, so they and the Sommerfeld coefficient are only rough.", "Through its 6 S, Co shares corners with 4 Co (Co–S–Co 114°) and 8 Fe. Through its 6 S, Fe shares corners with 8 Co and 4 Fe (Fe–S–Fe 117°).", "The formation energy is relative to ferromagnetic fcc Co (lower in r²SCAN than its usual form), ferromagnetic bcc Fe and orthorhombic S₈.", "The FeS₂ in the mixture lies 11 meV per atom below its usual form, which is in space group Pa-3 (COD 7700358).", "It has no gap, as the valence and conduction bands overlap, by at least 0.16 eV."]}, "run_times": {"relaxation_and_ground_state": ["r²SCAN single point, 2 runs (12 atoms): 14 s (200 k-points, light settings) and 16 s (54 k-points, spin-polarised) on 4 vCPUs (AMD EPYC).", "r²SCAN single point, 28 runs (spin-polarised): from 9 s (12 atoms, 224 k-points, light settings) to 61 s (48 atoms, 56 k-points, light settings) on 16 vCPUs (AMD EPYC), summing to 9.7 min.", "r²SCAN relaxation, 4 runs (spin-polarised): from 25 s (12 atoms, 250 k-points, 6 steps) to 52 s (24 atoms, 294 k-points, 5 steps) on 16 vCPUs (AMD EPYC), summing to 2.2 min.", "r²SCAN single point with band energies, 4 runs (12 atoms, 588 k-points, spin-polarised): from 20 s (bands at 65 k-points) to 37 s (bands at 401 k-points) on 16 vCPUs (AMD EPYC), summing to 1.8 min.", "Together these used 3.7 vCPU-hours."]}}